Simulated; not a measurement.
{"formula": "Cs2HfF6", "space_group": "P-3m1", "property": "point defect", "of": {"defect": "Nb on Hf's site"}, "method": {"name": "HSE06 supercell at one k-point, with the atoms held where r²SCAN left them after a search in PBEsol, and corrected for its size", "program": "VASP 6.6.1, with our DFT code for the band gap and the permittivities, and pydefect 0.10.1 for the correction"}, "notes": ["Charges from +1 to −3 were calculated, in a supercell of 54 atoms whose images lie 10.0 Å apart. There, at one mean-value k-point, away from Γ, VASP relaxed 21 defect structures with PBEsol, and then, with r²SCAN, the best at each charge that the defect held. A relaxation stops, often at its first step in the second functional, once it is predicted to gain under 4 meV more in the first or 8 meV in the second, and that gain is counted. One that runs out of steps may have up to 50 meV left. The size correction (after Kumagai and Oba) uses a static permittivity of 7.2 to 7.5 by axis.", "Where Nb has a partly filled d or f shell, its levels are less sure, since its structures and spins come from semilocal functionals, and a hybrid too can misplace such a shell.", "Each charge's spin was chosen at a k-point that splits degenerate levels, and in PBEsol unless another came close there, so a higher one may be the true one. Only the nearest neighbours are listed, so longer bonds may be left out.", "The remaining notes are on the crystal's structure and ground state.", "The gap of a halide in r²SCAN is typically 25 to 35% too narrow, by our tests."], "caution": "Some of these results are doubtful; see the notes after them.", "structure": {"cell": {"a": 6.382, "c": 4.982}, "sites": [["Cs", "2d", "1/3", "2/3", 0.3033], ["Hf", "1a", 0, 0, 0], ["F", "6i", 0.1514, 0.8486, 0.7778]], "relaxed_in": "r²SCAN", "starting_structure": "a measured one from the Crystallography Open Database"}, "values": {"host_band_gap_eV": 9.58, "stable_charges": [1, 0, -1, -2], "transition_levels": [{"charges": "+1/0", "above_valence_band_eV": 5.33, "below_conduction_band_eV": 4.25}, {"charges": "0/-1", "above_valence_band_eV": 7.48, "below_conduction_band_eV": 2.1}, {"charges": "-1/-2", "above_valence_band_eV": 9.17, "below_conduction_band_eV": 0.41}]}, "ground_state": {"method": "r²SCAN", "program": "our DFT code", "energy_above_hull_meV_per_atom": 0, "magnetic_order": "none"}, "notes_on_the_results": {"notes": ["VASP then ran HSE06 on four of the defect's structures and on the perfect cell, with the atoms held. Those are the states that were stable in r²SCAN or might become so, with any other spin that lay lowest in PBEsol but that neither of the two could hold, and the hybrid hasn't tested any other charge. The valence-band top is the perfect cell's highest level, moved by r²SCAN's step from its k-point to the true top, and the gap of 9.6 eV is HSE06's by our DFT code. These values leave out spin–orbit coupling, which narrows the ground state's gap by 0.06 eV.", "As the Fermi level rises through the gap, the defect's charge goes from +1 to 0, then −1, then −2. (+1/0) lies 5.33 eV above the valence-band top and 4.25 eV below the conduction-band bottom. (0/−1) lies 7.48 eV above the valence-band top and 2.10 eV below the conduction-band bottom. (−1/−2) lies 9.17 eV above the valence-band top and 0.41 eV below the conduction-band bottom.", "Counting from the valence-band top, the study from r²SCAN's energies, in the same gap, has (+1/0) at 5.53 eV; (0/−1) at 7.49 eV; (−1/−2) at 9.05 eV.", "At a charge of +1, it has 6 F at 1.93 Å, where Hf had 6 F at 2.01 Å. At a charge of 0, with one unpaired electron and 93% of the atoms' spin on one Nb, it has 6 F at 2.00 Å, where Hf had 6 F at 2.01 Å. At a charge of −1, with two unpaired electrons and 94% of the atoms' spin on one Nb, it has 6 F at 2.12 Å, where Hf had 6 F at 2.01 Å. At a charge of −2, with three unpaired electrons and 96% of the atoms' spin on one Nb, it has 6 F at 2.24 Å, where Hf had 6 F at 2.01 Å.", "In the study in r²SCAN, the last electron at a charge of −2 is bound hardly more deeply, if at all, than one that traps itself in the perfect crystal, which gains 1.31 eV with its self-interaction avoided. So it may belong or pass to the host, and that charge may not be stable. HSE06 often makes so wide a gap too narrow, by a few tenths of an eV or, in the widest, by over 2 eV, so levels may lie further from one edge or both than is given, and one just inside the true gap may be missed.", "The remaining notes are on the crystal's structure and ground state.", "Learned potentials relaxed some other structures of this formula and put them higher, and DFT didn't calculate them, so one may still be lower."], "on_the_method": {"known_error": "Twenty donors' levels were 0.13 eV from measured ones on average, but the eight deeper than 0.1 eV were 0.3 off and the worst 1.2."}}, "run_times": {"this_property": ["Our DFT code, r²SCAN single point (9 atoms, 60 k-points): 3 s on 4 vCPUs (Intel Xeon Platinum 8488C).", "Our DFT code, HSE06 single point with band energies (9 atoms, 36 k-points, bands at 2 k-points): 36 s on 16 vCPUs (Intel Xeon).", "Our DFT code, r²SCAN single point with band energies (9 atoms, 150 k-points, bands at 4 k-points): 8 s on 4 vCPUs (Intel Xeon 6975P-C).", "Our DFT code, r²SCAN DFPT Γ-point phonons, permittivity and Born charges with their ground state (9 atoms, 60 k-points, further k-points of its own for the field's response): 32 s on 4 vCPUs (AMD EPYC).", "pydefect, finite-size charge corrections, 25 runs: 2 to 4 s each on 4 vCPUs, summing to 61 s.", "Its runs, timed or not, include those on the perfect crystal, and the semilocal search for the defect's structures."]}}